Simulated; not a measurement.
{"material": "amorphous Zr₆₀Al₂₈Hf₁₂ oxide", "family": "optical oxide films and glasses", "design": {"base": "Zr", "second": "Hf", "second_percent": 12, "third": "Al", "third_percent": 28, "fourth": null, "fourth_percent": 0}, "nominal_atomic_percent": {"Al": 9.79, "Hf": 4.2, "O": 65.03, "Zr": 20.98}, "method": "The learned potential PET-MAD-S 1.6 cooled 6 melts of about 101 atoms (starting temperature 3400 to 4100 K) at 74 to 90 K/ps, with its pressure corrected to DFT's, to 45% of their starting temperature, and then to 300 K in a few ps. r²SCAN+rVV10 then relaxed each glass's atoms and volume at 0 K. Springs kept the hot anions from pairing. So fast a quench leaves more disorder than a real glass has, and the composition may really crystallise or unmix. VASP then calculated the cells in r²SCAN+rVV10 at one k-point, without spin. A cell counts as relaxed if no force is over 0.15 eV/Å. A learned potential proposes how the ions follow a strain or a field, and directions in which it slides are pinned. That can leave one cell's modulus a fifth too high. The moduli are Voigt's averages, an upper bound. Neighbours are counted within 1.32 times the cation's usual distance to its three nearest anions, and their means are over the cations. The mean bond length averages each kind of bond's median. The formation energy is from the elements' crystals and molecules, whose runs had their own cutoff and k-meshes, with no correction. The electrons' responses are plain r²SCAN's. The spectrum is of independent electrons on a finer mesh, with the empty bands raised by HSE06's shift. Tauc's line is fitted where α is 30,000 to 200,000 per cm, and no gap is given where it ends well below the cells' lowest transitions. The index is at 633 nm, from ε∞ in a finite field, with that spectrum's dispersion.", "check_against_measurements": {"summary": "Against measurements on dense films and bulk glasses of oxides and oxynitrides, this method's mean error, and its root-mean-square error in a change, were: density 1% low and 5% (45 cases); Young's modulus 18% low and 21% (29 cases); index 1% high and 3% (34 cases); dielectric constant κ 3% low and 37% (76 cases); Tauc gap 13% low and 23% (31 cases, and 1 with no value). Over amorphous materials of all sorts, they were 1% high and 2% for 50 bond lengths, and 1% high and 13% for 53 coordination numbers. No formation energy or thermal conductivity was compared.", "properties": {"density": {"bar": "met", "least_change_taken_as_resolved": "12%"}, "Young's modulus": {"bar": "missed, with an error in a change of 21% (23% among films), against a bar of 11% and 64% for predicting no change", "least_change_taken_as_resolved": "26%"}, "refractive index": {"bar": "missed, with an error in a change of 4.1% among films, against a bar of 3.5% and 19% for predicting no change", "least_change_taken_as_resolved": "7%"}, "dielectric constant κ": {"bar": "missed, with an error in a change of 37% (45% among films), against a bar of 15% and 90% for predicting no change", "least_change_taken_as_resolved": "57%"}, "Tauc gap": {"bar": "missed, with an error in a change of 23%, against a bar of 9% and 39% for predicting no change", "least_change_taken_as_resolved": "26%"}, "mean bond length": {"bar": "missed, with an error in a change of 2.7% among films, against a bar of 2% and 22% for predicting no change", "least_change_taken_as_resolved": "4%"}, "mean coordination number": {"bar": "missed, with an error in a change of 13% (15% among films), against a bar of 10% and 69% for predicting no change", "least_change_taken_as_resolved": "17%"}}}, "known_limit": "In the comparison with measurements, five of nine films with much La or Zr had a calculated κ of 1.6 to 1.8 times the measured one, though two of LaLuO₃ had a third too little. So a rise in κ that comes from adding either may not be real.", "density_g_per_cm3": {"mean": 5.561, "standard_error": 0.09, "cells": 6}, "youngs_modulus_gpa": {"mean": 143.656, "standard_error": 7.778, "cells": 6}, "refractive_index": {"mean": 2.086, "standard_error": 0.022, "cells": 4}, "static_dielectric_constant": {"mean": 20.225, "standard_error": 1.26, "cells": 4}, "tauc_gap_ev": {"mean": 5.269, "standard_error": 0.079, "cells": 4}, "mean_coordination": {"mean": 6.075, "standard_error": 0.075, "cells": 6}, "mean_bond_length_angstrom": {"mean": 2.061, "standard_error": 0.005, "cells": 6}, "formation_energy_ev_per_atom": {"mean": -3.558, "standard_error": 0.005, "cells": 6}, "reuss_lower_bound_on_youngs_modulus_gpa": 120.413, "neighbours": {"Al": {"O": {"number": 4.95, "median_distance_angstrom": 1.843}}, "Hf": {"O": {"number": 6.56, "median_distance_angstrom": 2.107}}, "O": {"Al": {"number": 0.754, "median_distance_angstrom": 1.843}, "Hf": {"number": 0.416, "median_distance_angstrom": 2.107}, "Zr": {"number": 2.099, "median_distance_angstrom": 2.131}}, "Zr": {"O": {"number": 6.512, "median_distance_angstrom": 2.131}}}, "spectrum": {"note": "Near and below the gap it includes the defect states that so fast a quench leaves.", "photon_energy_ev": [4.3, 4.8, 5.3, 5.8, 6.3, 6.8, 7.3, 7.8, 8.3], "epsilon_2": [0.0, 0.0, 0.046, 0.435, 1.489, 3.066, 4.175, 4.825, 5.213]}, "notes_on_the_results": {"remarks": ["HSE06's highest filled and lowest empty levels at Γ, which may be a defect's, lie 5.33, 5.29, 4.63, 5.15 eV apart in the cells. It puts the six levels on each side of the gap 1.15 eV further apart, on average, than r²SCAN does.", "Tauc's line is fitted to the cells' mean r²SCAN spectrum of independent electrons, raised by that much, where α is 30,000 to 200,000 cm⁻¹. α first reaches 10,000 cm⁻¹ at 5.40 eV and 100,000 cm⁻¹ at 6.05 eV.", "The cells' own indices are 2.072, 2.043, 2.146, 2.082, and those cells' mean density is 5.640 g/cm³."]}, "run_times": ["melt and quench on the learned potential PET-MAD-S 1.6 (with VASP's single points, to correct its pressure), 6 runs (100 to 103 atoms): 2,697 to 6,502 s each on 4 vCPUs (AMD EPYC, Intel Xeon).", "r²SCAN+rVV10 relaxation in VASP, 6 runs (100 to 103 atoms): 273 to 1,243 s each on 16 vCPUs (AMD EPYC, Intel Xeon).", "r²SCAN response to a field in VASP, 4 runs (100 to 103 atoms): 989 to 1,788 s each on 16 vCPUs (AMD EPYC, Intel Xeon).", "r²SCAN+rVV10 force constants in VASP, 4 runs (100 to 103 atoms): 496 to 670 s each on 16 vCPUs (AMD EPYC).", "r²SCAN+rVV10 elastic constants in VASP, 6 runs (100 to 103 atoms): 815 to 1,035 s each on 16 vCPUs (AMD EPYC, Intel Xeon).", "HSE06 levels in VASP, 4 runs (100 to 103 atoms): 262 to 296 s each on 16 vCPUs (AMD EPYC).", "r²SCAN optical spectrum in VASP, 4 runs (100 to 103 atoms): 618 to 852 s each on 16 vCPUs (AMD EPYC, Intel Xeon)."]}